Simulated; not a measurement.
{"formula": "NaMnZrS3", "space_group": "Cmcm", "property": "orbital make-up of the electronic states", "method": {"name": "r²SCAN, with Löwdin's projections of the states", "program": "our DFT code", "known_error": "In our tests on 61 crystals, our DFT code and VASP agreed within 0.05 eV on a centre and 1 point on a share nine times in ten, but another choice of orbitals often changes a share by 10 to 60% of itself, and typically moves a centre by 0.1 eV, or by 0.3 for an early metal's d and 0.7 for a metal's p."}, "notes": ["Our DFT code projects the states on free atoms' orbitals, made orthogonal by Löwdin's method, and our own script averages over energy, so counts and shares are approximate.", "A shell's centre is the mean energy of the middle 80% of its filled states, over all its element's atoms, and its marks are the means around their 10% and 90% points. Its count includes its share of the bonds, so a formally empty shell has one too.", "Energies are from the Fermi level, and states are counted down to −12 eV, or −17 for Zr 4d and S 3p. A shell may have gaps between its marks, so its centre is a mean and needn't be a level. Weight in a distant band can pull a mark far out, and the centre too.", "Densities of states are of both spins, and are converged to about 5%, except beside narrow peaks and in dips. Those at the Fermi level are averaged over about 0.1 eV, so beside a steep edge they take in its tail.", "The rest of the states lies in shells that aren't named, such as most elements' outer s, or in no orbital, as between the atoms. Most metals' empty p shells aren't projected on, so their neighbours' counts and shares take in part of that weight.", "The remaining notes are on the crystal's structure and ground state.", "Without a U, r²SCAN can turn an insulating sulfide or selenide with moments into a metal, as r²SCAN did GaV₄S₈ in our tests, though most such metals had no gap in HSE06 either.", "r²SCAN can give a metal moments that are too large, or that the real one lacks, and can choose the wrong order."], "caution": "The crystal's structure or ground state is in some doubt; see the notes after the results.", "values": {"filled_shells": {"Mn 3d": {"electrons_per_atom": 5.5, "centre_eV": -3.26, "lower_mark_eV": -5.3, "upper_mark_eV": -1.2}, "Zr 4d": {"electrons_per_atom": 2.9, "centre_eV": null, "lower_mark_eV": null, "upper_mark_eV": -0.5}, "S 3p": {"electrons_per_atom": 4.8, "centre_eV": -4.2, "lower_mark_eV": -5.7, "upper_mark_eV": -2.2}}, "states_at_the_fermi_level_per_eV_per_atom": 0.24, "mean_states_per_eV_per_atom_in_ranges_from_the_fermi_level": {"−1.5 to 0 eV": 0.25, "−0.3 to 0 eV": 0.19, "0 to 0.3 eV": 0.33, "0 to 1.5 eV": 0.39}, "shares_at_the_fermi_level_percent": {"Zr 4d": 56, "Mn 3d": 24, "S 3p": 12, "the rest": 8}, "states_at_the_fermi_level_per_eV_per_atom_of_its_element": {"Mn 3d": 0.35, "Zr 4d": 0.8, "S 3p": 0.055}}, "structure": {"cell": {"a": 3.768, "b": 13.127, "c": 9.939}, "sites": [["Na", "4c", 0, 0.256, 0.25], ["Mn", "4c", 0, 0.5349, 0.25], ["Zr", "4a", 0, 0, 0], ["S", "4c", 0, 0.9254, 0.25], ["S", "8f", 0, 0.368, 0.5563]], "relaxed_in": "r²SCAN", "starting_structure": "a calculated one from the Alexandria database"}, "ground_state": {"method": "r²SCAN", "program": "our DFT code", "energy_above_hull_meV_per_atom": 76, "magnetic_order": "ferromagnetic", "kind_of_order_is_decided_in_this_method": false}, "notes_on_the_results": {"notes": ["Part of Zr 4d lies far down, among the s bands, which pull its lower mark down to −10.0 eV, and can pull its centre too, which comes out at −3.84 eV, so neither is given as a value.", "Within 1.5 eV of the Fermi level the density of states, per eV and atom and averaged over about 0.1 eV, is highest (0.73) at +1.20 eV. Within 1.5 eV of the Fermi level it is lowest (0.14) at −1.00 eV.", "The remaining notes are on the crystal's structure and ground state.", "The magnetic order is undecided, since the lowest states are too close to rank with confidence."]}, "run_times": {"this_property": ["Our DFT code, r²SCAN single point with density of states (12 atoms, 400 k-points, 2,268-point k-mesh for the density of states, spin-polarised): 48 s on 16 vCPUs (AMD EPYC)."]}}